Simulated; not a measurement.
{"formula": "LaAlO3", "space_group": "R-3c", "property": "point defect", "of": {"defect": "interstitial O"}, "method": {"name": "HSE06 supercell at one k-point, with the atoms relaxed from where r²SCAN left them after a search in PBEsol, and corrected for its size", "program": "VASP 6.6.1, with our DFT code for the band gap and the permittivities, and pydefect 0.10.1 for the correction", "known_error": "This sort of defect wasn't checked systematically, but donors' levels deeper than 0.1 eV were 0.3 eV from measured ones on average, and anion vacancies' 0.5 eV; those tests had no relaxation in the hybrid."}, "notes": ["Charges from +2 to −2 were calculated, in a supercell of 80 atoms whose images lie 10.7 Å apart. There, at one mean-value k-point, away from Γ, VASP relaxed 22 defect structures with PBEsol, and then, with r²SCAN, the best at each charge that the defect held. A relaxation stops, often at its first step in the second functional, once it is predicted to gain under 4 meV more in the first or 8 meV in the second, and that gain is counted. One that runs out of steps may have up to 50 meV left. The size correction (after Kumagai and Oba) uses a static permittivity of 26 to 29 by axis.", "Each charge's spin was chosen at a k-point that splits degenerate levels, and in PBEsol unless another came close there, so a higher one may be the true one. Only its likeliest places were calculated, so a lower one may have been missed. Only the nearest neighbours are listed, so longer bonds may be left out.", "The remaining notes are on the crystal's structure and ground state.", "The gap in r²SCAN is typically 20 to 30% too narrow, by our tests."], "caution": "Some of these results are doubtful; see the notes after them.", "structure": {"cell": {"a": 5.368, "c": 13.11}, "sites": [["La", "6a", 0, 0, 0.25], ["Al", "6b", 0, 0, 0], ["O", "18e", 0.4704, 0, 0.25]], "relaxed_in": "r²SCAN", "starting_structure": "a measured one from the Crystallography Open Database"}, "values": {"host_band_gap_eV": 5.43}, "ground_state": {"method": "r²SCAN", "program": "our DFT code", "energy_above_hull_meV_per_atom": 0, "magnetic_order": "none"}, "notes_on_the_results": {"notes": ["VASP then relaxed the perfect cell and six of the defect's structures in HSE06, on the same lattice. The perfect cell's atoms moved by up to 0.03 Å, which gained 0.05 eV, and the defect's structures were given the same moves beforehand. The valence-band top is the perfect cell's highest level, moved by r²SCAN's step from its k-point to the true top. The gap of 5.43 eV is HSE06's by our DFT code on r²SCAN's structure, plus the 0.12 eV by which relaxing widened it at the cell's k-point.", "The study in r²SCAN has these doubts. At a charge of +2, but for the move of the valence-band top to HSE06's, holes are bound hardly more deeply than in the perfect crystal, if at all, and may lie on the host. So that charge isn't counted. Whether a charge more positive than 0 is stable isn't known, since that turns on an energy that this method can't give. The hybrid started only from its structures, so a level beside a charge of +2 isn't settled here either.", "With r²SCAN, VASP also ran the states that are stable or nearly so in a larger supercell, of 200 atoms whose images lie 14.2 Å apart, but at a charge of +1, a carrier that was held in the first cell didn't stay localised there. So they all keep the first cell's energies, of which that state's is less sure than usual.", "As the Fermi level rises through the gap, the defect's charge seems to go from +2 to 0, then −2. (+2/0) isn't settled, and came out 0.39 eV above the valence-band top and 5.05 eV below the conduction-band bottom. It takes more than one electron at once (negative U), and there the charge +1 lies 0.36 eV higher. (0/−2) lies 3.46 eV above the valence-band top and 1.97 eV below the conduction-band bottom. It takes more than one electron at once (negative U), and there the charge −1 lies 0.50 eV higher.", "Counting from the valence-band top, the study from r²SCAN's energies, in HSE06's gap of 5.31 eV on r²SCAN's structure, has (+2/0) at 0.38 eV; (0/−2) at 3.40 eV. Not all of that study's levels are settled.", "At a charge of −2, it has 2 Al at 1.96 Å, 3 O at 2.12 to 2.36 Å and 2 La at 2.18 to 2.21 Å, and one O atom has moved 0.9 Å away from it. At a charge of 0, it has 1 O at 1.41 Å. At a charge of +2, it has 2 O at 1.43 Å.", "The defect's own relaxation in HSE06 gained 0.78 eV at +2, 0.10 eV at +1, 0.06 eV at 0, 0.10 eV at −1 and 0.08 eV at −2.", "The following capture's numbers are only for information, and aren't settled, since one of its two states isn't counted as stable. At a charge of +2 the defect can capture an electron from the conduction-band bottom, which frees 4.69 eV. The atoms then move, by 5.0 amu^½ Å in mass-weighted distance, and give 3.95 eV to phonons, so the emission peaks at 0.74 eV. Of that relaxation, 0.42 eV is the correction for the cell's size, mostly for the ions' polarisation beyond it. The motion and its forces are only those within the cell. By the forces that set off that motion, the phonons' mean energy is 78 meV, and so the Huang–Rhys factor is 51. That makes the band 1.31 eV wide at half its height in the cold, and 1.37 eV at 300 K. The two states' parabolas cross 0.03 eV up, which is the classical barrier to capture without light. Any error in HSE06's gap passes into these energies. This capture is at the level (+2/+1), 0.74 eV above the valence-band top and 4.69 eV below the conduction-band bottom. That isn't among the levels above, since the state at a charge of +1 misses being stable by 0.36 eV where it comes nearest. In that state, with one unpaired electron and 65% of the atoms' spin on two O, it has 1 O at 1.36 Å.", "Much of the conduction-band bottom lies on La, whose 4f levels r²SCAN misplaces, so the defect's levels are less sure than usual.", "HSE06 often makes so wide a gap too narrow, by a few tenths of an eV or, in the widest, by over 2 eV, so levels may lie further from one edge or both than is given, and one just inside the true gap may be missed."]}, "run_times": {"this_property": ["Our DFT code, r²SCAN single point (10 atoms, 108 k-points): 4 s on 4 vCPUs (AMD EPYC).", "Our DFT code, HSE06 single point with band energies (10 atoms, 4×4×4 k-mesh, bands at 1 k-point): 13 s on 16 vCPUs (AMD EPYC).", "Our DFT code, r²SCAN single point with band energies (10 atoms, 6×6×6 k-mesh, bands at 4 k-points): 5 s on 4 vCPUs (AMD EPYC).", "Our DFT code, r²SCAN DFPT Γ-point phonons, permittivity and Born charges with their ground state (10 atoms, 108 k-points, further k-points of its own for the field's response): 20 s on 16 vCPUs (Intel Xeon).", "pydefect, finite-size charge corrections, 41 runs: 2 to 4 s each on 4 vCPUs, summing to 1.8 min.", "Its runs, timed or not, include those on the perfect crystal, and the semilocal search for the defect's structures."]}}